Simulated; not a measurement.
{"formula": "SrCaCd2Pb2", "space_group": "P3m1", "property": "relaxed structure and formation energy", "method": {"name": "r²SCAN", "program": "our DFT code", "known_error": "On alloys and other crystals with few anions or none in our tests, it missed measured formation enthalpies by 0.05 eV per atom and volumes by 1.5% on average. Its competing phases and elements may have used any of our builds. Put on one zero, their energies agreed within 0.13 meV per atom in nine of ten, but about one magnetic run in fifty ended in another state."}, "notes": ["A learned potential took the relaxation's first steps, and DFT finished it. No distortion of lower symmetry was looked for, except any that an order of spins or orbitals brings, so the crystal may be unstable against one.", "The hull is built from a list of measured and predicted phases of these elements, in the same method. Most of those were relaxed by a learned potential and then loosely by DFT, which in a few left the potential's cell as it was.", "Without spin–orbit coupling, which lowers free atoms of Tl, Pb, Bi and Po, the cohesive energy is too high.", "The states at the Fermi level are averaged over about 0.1 eV.", "A label such as Cd1 counts that element's sites, in the structure's order.", "The formation energy is relative to fcc Sr (ferromagnetic in r²SCAN, unlike the real metal; the moments lower that metal by about 8 meV per Sr atom), fcc Ca, hcp Cd and fcc Pb.", "Our list of phases has no other structure of this formula, so none was compared."], "structure": {"cell": {"a": 4.993, "c": 8.104}, "sites": [["Sr", "1a", 0, 0, 0], ["Ca", "1a", 0, 0, 0.4978], ["Cd", "1b", "1/3", "2/3", 0.3088], ["Cd", "1c", "2/3", "1/3", 0.7905], ["Pb", "1b", "1/3", "2/3", 0.6978], ["Pb", "1c", "2/3", "1/3", 0.2107]], "relaxed_in": "r²SCAN", "before_relaxation": {"source": "a calculated one from the Open Quantum Materials Database", "space_group": "P3m1", "cell": {"a": 5.043, "c": 7.982}, "sites": [["Sr", "1a", 0, 0, 0], ["Ca", "1a", 0, 0, 0.4989], ["Cd", "1b", "1/3", "2/3", 0.3075], ["Cd", "1c", "2/3", "1/3", 0.7941], ["Pb", "1b", "1/3", "2/3", 0.7009], ["Pb", "1c", "2/3", "1/3", 0.2133]]}}, "values": {"formation_energy_eV_per_atom": -0.541, "energy_above_hull_meV_per_atom": 2, "cohesive_energy_eV_per_atom": 2.48, "band_gap_eV": 0.0, "states_at_fermi_level_per_eV_per_atom": 0.09, "unenhanced_sommerfeld_coefficient_mJ_per_K2_per_mol_of_atoms": 0.22, "density_g_per_cm3": 7.28, "volume_Å3_per_atom": 29.17, "magnetic_order": "none", "formation_energy_with_spin_orbit_eV_per_atom": -0.554, "band_gap_with_spin_orbit_eV": 0.0, "states_at_fermi_level_with_spin_orbit_per_eV_per_atom": null, "dimensions_of_bonding": 3, "is_polar": true, "nearest_neighbours_Å": {"Cd–Pb": 2.98, "Ca–Cd": 3.26, "Sr–Cd": 3.35}, "neighbours": {"Sr": "6 Cd (3 at 3.35 and 3 at 3.82 Å), 6 Pb (3 at 3.35 and 3 at 3.78 Å) and 2 Ca at 4.03 and 4.07 Å", "Ca": "6 Cd (3 at 3.26 and 3 at 3.73 Å), 6 Pb (3 at 3.31 and 3 at 3.70 Å) and 2 Sr at 4.03 and 4.07 Å", "Cd1": "4 Pb (3 at 2.99 and 1 at 3.15 Å), 3 Ca at 3.26 Å and 3 Sr at 3.82 Å", "Cd2": "4 Pb (3 at 2.98 and 1 at 3.41 Å), 3 Sr at 3.35 Å and 3 Ca at 3.73 Å", "Pb1": "4 Cd (3 at 2.98 and 1 at 3.15 Å), 3 Ca at 3.31 Å and 3 Sr at 3.78 Å", "Pb2": "4 Cd (3 at 2.99 and 1 at 3.41 Å), 3 Sr at 3.35 Å and 3 Ca at 3.70 Å"}, "lowest_mixture_of_other_formulas": [{"formula": "SrCdPb", "space_group": "P6_3mc", "share_of_atoms": 0.5, "formation_energy_eV_per_atom": -0.57, "structure_is_by_analogy": true}, {"formula": "CaCdPb", "space_group": "P6_3mc", "share_of_atoms": 0.5, "formation_energy_eV_per_atom": -0.516, "structure_is_from": "our own calculations"}], "energy_above_that_mixture_meV_per_atom": 2}, "notes_on_the_results": {"notes": ["The values with spin–orbit coupling rest on a further run, with no atom moved. All the others leave it out. In our tests on six compounds, our DFT code and VASP differed by 0.01 eV per atom on average in the coupling's effect on the formation energy. Its states at the Fermi level have no value with spin–orbit coupling, since the further runs, on their own k-points, don't agree well enough with the ground state.", "No lower state came from starting with parallel spins.", "It has no gap, as the valence and conduction bands overlap, by at least 0.40 eV.", "With spin–orbit coupling it has no gap, as the valence and conduction bands overlap by at least 0.05 eV. Without it there is none, as they overlap by at least 0.40 eV. The two overlaps come from different k-points, so a change in them needn't all be the coupling's."]}, "run_times": {"relaxation_and_ground_state": ["The learned potential PET-MAD, first guess at the structure, which DFT may not use (6 atoms): 16 s on 4 vCPUs (AMD EPYC).", "Our DFT code, r²SCAN single point, 5 runs (6 atoms): from 15 s (240 k-points, light settings) to 25 s (240 k-points, spin-polarised, light settings) on 4 vCPUs (Intel Xeon), summing to 1.7 min.", "Our DFT code, r²SCAN relaxation (6 atoms, 288 k-points, 6 steps): 38 s on 4 vCPUs (Intel Xeon).", "Our DFT code, r²SCAN single point with band energies, 3 runs (6 atoms, 288 k-points): from 17 s (bands at 17 k-points) to 47 s (bands at 173 k-points) on 4 vCPUs (Intel Xeon), summing to 92 s.", "Our DFT code, r²SCAN single point with band energies (6 atoms, 288 k-points, bands at 542 k-points): 17 s on 16 vCPUs (Intel Xeon).", "Our DFT code, r²SCAN single point with density of states (6 atoms, 144 k-points, 1,152-point k-mesh for the density of states): 26 s on 4 vCPUs (Intel Xeon).", "Our DFT code, r²SCAN+SOC single point with density of states (6 atoms, 144 k-points, 1,152-point k-mesh for the density of states): 82 s on 16 vCPUs (Intel Xeon).", "Our DFT code, r²SCAN+SOC single point with band energies (6 atoms, 144 k-points, bands at 11 k-points): 29 s on 4 vCPUs (Intel Xeon).", "Together these used 46 vCPU-minutes."]}}